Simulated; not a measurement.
{"formula": "Ba2AuZnGe2", "space_group": "P-6m2", "property": "plasma frequency and Fermi velocity", "method": {"name": "r²SCAN", "program": "The DFT code and BoltzTraP2 26.3.1", "known_error": "In our tests on 28 metals, its plasma frequencies missed the measured ones by 13% in the median and were mostly too high, most of all in the magnets Fe and FeSn, at 1.7 and 2.6 times the measured."}, "notes": ["BoltzTraP2 interpolated the bands from 12620 irreducible k-points. The sums over the Fermi surface are at 300 K, without spin–orbit coupling. The plasma frequency is Drude's, unscreened. All electrons are taken to have one mean free path λ, which isn't calculated. Correlations that make electrons heavier are left out."], "values": {"plasma_frequency_eV": 3.13, "rms_fermi_velocity_1e5_m_per_s": 4.13, "resistivity_times_mean_free_path_1e-16_ohm_m2": 28.2, "lowest_plasma_frequency_eV": 0.5, "highest_plasma_frequency_eV": 3.82, "resistivity_times_mean_free_path_along_best_axis_1e-16_ohm_m2": 19.3, "resistivity_times_mean_free_path_along_worst_axis_1e-16_ohm_m2": 354}, "structure": {"cell": {"a": 4.444, "c": 9.844}, "sites": [["Ba", "2g", 0, 0, 0.2444], ["Au", "1c", "1/3", "2/3", 0], ["Zn", "1f", "2/3", "1/3", 0.5], ["Ge", "1d", "1/3", "2/3", 0.5], ["Ge", "1e", "2/3", "1/3", 0]], "relaxed_in": "r²SCAN", "starting_structure": "a calculated one from the Open Quantum Materials Database"}, "ground_state": {"method": "r²SCAN", "program": "dft", "energy_above_hull_meV_per_atom": 13, "magnetic_order": "none"}, "notes_on_the_results": {"notes": ["The plasma frequency is 3.82 eV in the ab plane and 0.50 along c, with a root mean square of 3.13. On their own k-mesh, these sums have 0.62 states per eV and atom at the Fermi level.", "The resistivity times λ is 19.3 × 10⁻¹⁶ Ω m² in the ab plane and 354 along c, with a harmonic mean of 28.2."]}, "run_times": {"this_property": ["r²SCAN single point with band energies, 2 runs (6 atoms, 324 k-points): 16 s (bands at 48 k-points) and 24 s (bands at 108 k-points) on 4 vCPUs (AMD EPYC).", "r²SCAN single point with band energies, 18 runs (6 atoms, 324 k-points): from 11 s (bands at 288 k-points) to 48 s (bands at 2,103 k-points) on 16 vCPUs (AMD EPYC), summing to 8.5 min.", "BoltzTraP2, band interpolation and Boltzmann transport, 5 runs (6 atoms, 6 bands): from 4 s (48 irreducible k-points) to 30 s (1,610 irreducible k-points) on 4 vCPUs (AMD EPYC), summing to 52 s.", "BoltzTraP2, band interpolation and Boltzmann transport, 2 runs (6 atoms, 6 bands): 3.7 min (4,480 irreducible k-points) and 21 min (12,620 irreducible k-points) on 32 vCPUs (AMD EPYC).", "Together these used 15 vCPU-hours."]}}